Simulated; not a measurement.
{"formula": "KBa4Bi3O", "space_group": "I4/mcm", "property": "Bader charges", "method": {"name": "r²SCAN+rVV10, with Bader's analysis of the density", "program": "our DFT code", "known_error": "In our tests on over 100 crystals, our DFT code's and VASP's mean charges of an element differed by 0.01 e in the median, and by about 0.3 e at most, in perchlorates, where our DFT code's match a calculation with all the electrons."}, "notes": ["Sites are numbered by element in the order of the structure's list, and are given only where an element's atoms differ by 0.05 e or more.", "A Bader charge is not an oxidation state: in a salt it's usually smaller, and in an alloy it also counts how the atoms share the space.", "Our own script averages the atoms' charges, and gives any maximum of the density on a bond between two like atoms of a non-metal or metalloid to those atoms.", "The values leave out spin–orbit coupling.", "The remaining notes are on the crystal's structure and ground state.", "Without spin–orbit coupling, the gap in r²SCAN+rVV10 of a compound of Pb, Bi or Po can be far wider than the real one, as it is in PbTe and Bi₂Te₃.", "With spin–orbit coupling a gap in r²SCAN+rVV10 is usually too narrow, so it needn't be nearer the real one than the gap without."], "values": {"mean_charges_e": {"K": 0.72, "Ba": 1.3, "Bi": -1.49, "O": -1.45}, "charges_of_unlike_sites_e": {"Bi1": -1.88, "Bi2": -1.29}, "mean_basin_volumes_Å3": {"K": 23.2, "Ba": 31.0, "Bi": 56.9, "O": 19.4}}, "structure": {"cell": {"a": 8.984, "c": 16.712}, "sites": [["K", "4c", 0, 0, 0], ["Ba", "16l", 0.1563, 0.6563, 0.1555], ["Bi", "4a", 0, 0, 0.25], ["Bi", "8h", 0.3794, 0.8794, 0], ["O", "4b", 0, 0.5, 0.25]], "relaxed_in": "r²SCAN+rVV10", "starting_structure": "a measured one from the Crystallography Open Database"}, "ground_state": {"method": "r²SCAN+rVV10", "program": "our DFT code", "energy_above_hull_meV_per_atom": 0, "magnetic_order": "none"}, "run_times": {"this_property": ["Our DFT code, r²SCAN+rVV10 single point with Bader charges (18 atoms, 75 k-points): 23 s on 16 vCPUs (AMD EPYC)."]}}